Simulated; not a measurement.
{"formula": "Fe4NiIrSi2", "space_group": "P-4m2", "property": "magnetic moments under pressure", "method": {"name": "r²SCAN, from cells of slightly less and more volume with the shape and atoms relaxed, at 0 K", "program": "dft", "known_error": "In our tests of r²SCAN on three strongly magnetic metals, the net moment's fall with pressure was within 12% of the measured one in two of them, but three times too small in YFe₂, and in 29 crystals whose d ln m/d ln V was 1 or more, another meta-GGA found no magnetic order in half, and typically differed by a factor of two in the rest."}, "notes": ["The values leave out spin–orbit coupling.", "The remaining notes are on the crystal's structure and ground state.", "r²SCAN puts the magnetic metals Cr, Fe and Co too low in energy beside many of their compounds, so one that has been made can seem unstable, most of all where that element is among its competing phases.", "r²SCAN can give a metal moments that are too large, or that the real one lacks, and can choose the wrong order."], "values": {"log_moment_slope_with_log_volume": 0.56, "hydrostatic_bulk_modulus_GPa": 225}, "structure": {"cell": {"a": 4.033, "c": 5.75}, "sites": [["Fe", "1a", 0, 0, 0], ["Fe", "1c", 0.5, 0.5, 0.5], ["Fe", "2g", 0, 0.5, 0.2398], ["Ni", "1b", 0.5, 0.5, 0], ["Ir", "1d", 0, 0, 0.5], ["Si", "2g", 0, 0.5, 0.7586]], "relaxed_in": "r²SCAN", "starting_structure": "a calculated one from the Open Quantum Materials Database"}, "ground_state": {"method": "r²SCAN", "program": "dft", "energy_above_hull_meV_per_atom": 31, "magnetic_order": "ferromagnetic"}, "notes_on_the_results": {"notes": ["With 2% less and more volume (steps of 0.02 in ln V), and the shape and atoms relaxed, in the same magnetic order, the pressure changes by +4.72 and −4.28 GPa, which is a bulk modulus of 225 GPa. Each 1% of volume changes a by 0.33% and c by 0.35%.", "The integral of the spin density's size, which is 1.47 μB per atom, changes by −1.10% when squeezed and by +1.14% when stretched, so d ln m/d ln V is 0.56. The net moment changes by −0.084 and +0.090 μB per formula unit."]}, "run_times": {"this_property": ["r²SCAN relaxation in a fixed cell, 5 runs (8 atoms, 864 k-points, spin-polarised): from 11 s (1 step) to 21 s (4 steps) on 16 vCPUs (AMD EPYC), summing to 81 s."]}}